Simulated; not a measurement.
{"formula": "CaAu2Al", "space_group": "R-3m", "property": "optical response and colour of a metal", "method": {"name": "r²SCAN", "program": "dft", "known_error": "In our tests on 21 metals, its reflectance near 633 nm missed the measured one by 4 percentage points in the median, but by 19 to 28 in copper, TiN and AuAl₂, and in an earlier test by 38 in VN."}, "notes": ["The spectrum is that of independent particles, without local fields or spin–orbit coupling. The free electrons' damping isn't calculated, but taken as 0.1 eV. The transitions between bands are smeared by 0.1 eV, and their lifetimes, which would smooth peaks and dips, are left out.", "A reflectance is a flat surface's at normal incidence, and the colour is that of its mirror reflection in daylight. They and ε are means over polarisations. The film is free-standing and has that mean ε, and the sunlight is AM1.5G. The sphere is far smaller than the wavelength, and a value for a range is a mean over photon energy. The dip is the lowest clear local minimum from 390 to 750 nm, and its place is only rough.", "r²SCAN puts the filled d bands of Au too high, so any transitions from them begin too low, in a true metal by some tenths of an eV.", "The lowest plasmon is taken as the first energy at which ε₁ rises through zero with an ε₂ under 2, or under 5 if that zero is sharp. The strongest peak of energy loss can lie far higher. Over 8 eV ε₁ often grazes zero, so the plasmon can be many eV wide, and another zero could have counted. Its energy hasn't been tested against measurement."], "caution": "The crystal's structure or ground state is in some doubt; see the notes after the results.", "values": {"unscreened_plasma_energy_of_free_electrons_eV": 6.77, "least_unscreened_plasma_energy_over_polarisations_eV": 4.0, "polarisation_of_plasmon_and_onset": "across c", "lowest_plasmon_eV": 8.53, "interband_onset_eV": null, "reflectance_percent": {"450 nm": 46, "550 nm": 65, "633 nm": 70, "650 nm": 71}, "permittivity_at_633_nm": {"ε1": -9.4, "ε2": 6.9}, "dip_in_reflectance": {"wavelength_nm": 420, "reflectance_percent": 34}, "interband_ε2": {"0.5 eV": 37, "0.75 eV": 20, "1 eV": 12, "1.25 eV": 7.1, "1.5 eV": 9.9, "2 eV": 6.1, "3 eV": 5.8, "5 eV": 5.9}, "plasmonic_quality_−ε1/ε2_at_633_nm": 1.4, "colour_CIELAB": {"L*": 84, "a*": -3, "b*": 17, "C*": 18}, "sunlight_absorbed_by_an_opaque_piece_percent": 31, "daylight_through_a_10_nm_film_percent": 52, "width_of_hyperbolic_range_eV": 0.0, "absorption_of_a_small_sphere_in_water_um2_per_um3": {"400 to 700 nm": 35, "700 to 1350 nm": 4.4}, "mean_interband_ε2_from_800_to_2500_nm": 15}, "structure": {"cell": {"a": 4.452, "c": 15.149}, "sites": [["Ca", "3a", 0, 0, 0], ["Au", "6c", 0, 0, 0.2075], ["Al", "3b", 0, 0, 0.5]], "relaxed_in": "r²SCAN", "starting_structure": "a calculated one from the Alexandria database"}, "ground_state": {"method": "r²SCAN", "program": "dft", "energy_above_hull_meV_per_atom": 69, "magnetic_order": "none"}, "notes_on_the_results": {"notes": ["The free electrons' plasma energy is 6.77 eV (7.8 across c and 4.0 along c). The plasmon is given for light polarised across c, where the crystal conducts best. That polarisation's ε₁ first rises through zero at 3.40 eV, but with an ε₂ of 4.1 that is too damped to count as a plasmon. With such a loss a zero counts only if its width is under a fifth of its energy, and this one's width is 0.83 eV. The lowest zero that is sharp, or has little loss, is the plasmon at 8.53 eV.", "Up to 8 eV, the mean ε₂ of the transitions between bands has local peaks of 41 at 0.4 eV, 11 at 1.6 eV and 7.3 at 4.2 eV. For light polarised across c, the ε₂ of the transitions between bands is already over 1 at 0.3 eV, the lowest energy that is looked at, so no onset is given. A clear window, in which it stays under 1 just above the plasmon, is looked for only where the plasmon lies under 5 eV.", "At 633 nm, by axis, ε is −13 + 5.5i across c and −1.3 + 9.6i along c. Depending on the polarisation, it reflects 83% across c and 45% along c, a contrast of 38 points.", "Between 0.5 and 5 eV, a small sphere of it in water absorbs with its most prominent peak at 2.70 eV, where its cross-section for each volume is 73 μm² per μm³ and ε is −3.6 + 3.0i for the polarisation that absorbs most. The sphere's plasmon needs ε₁ near −3.5 and a small ε₂.", "From 4.14 eV to 7.30 eV, ε₁ is negative for one polarisation and positive for another, and that is the widest of several such stretches. But to count as hyperbolic it has to be larger in size than ε₂ in both, and no such range is 0.05 eV wide. Within that stretch it comes nearest at 5.88 eV, where ε is −2.2 + 3.9i across c and 1.7 + 4.4i along c.", "The remaining notes are on the crystal's structure and ground state.", "The crystal lies 69 meV per atom above another structure of this formula, one from our own calculations in space group Pnma."]}, "run_times": {"this_property": ["r²SCAN single point with independent-particle optics (4 atoms, 700 k-points, 175-point k-mesh for the optics, 58 bands, k·p interpolation between the k-points): 53 s on 4 vCPUs (Intel Xeon)."]}}